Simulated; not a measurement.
{"formula": "C4H6CaN6O8P2", "space_group": "P2_1/c", "property": "band gap under pressure", "method": {"name": "r²SCAN+rVV10, from cells of slightly less and more volume with the shape and atoms relaxed, at 0 K", "program": "dft", "known_error": "In our tests of r²SCAN on nine mostly stiff crystals without moments, the gap's dE/d ln V was on average 1.0 eV from the measured one and its dE/dP 7 meV per GPa, though a soft crystal's error per GPa can be many times that."}, "notes": ["Its molecules, chains or layers are only weakly bound to one another, so the modulus, and any slope per GPa, is rough.", "The remaining notes are on the crystal's structure and ground state.", "The gap in r²SCAN+rVV10 is typically 20 to 30% too narrow, by our tests."], "caution": "Some of these results are doubtful; see the notes after them.", "structure": {"cell": {"a": 9.984, "b": 5.206, "c": 13.779, "beta": 122.67}, "sites": [["Ca", "2a", 0, 0, 0], ["C", "4e", 0.2406, 0.1253, 0.9175], ["C", "4e", 0.4093, 0.2072, 0.3502], ["P", "4e", 0.165, -0.0168, 0.706], ["O", "4e", 0.0338, 0.1635, 0.626], ["O", "4e", 0.1665, 0.7782, 0.1639], ["O", "4e", 0.2196, 0.1298, -0.002], ["O", "4e", 0.476, 0.5681, 0.1237], ["N", "4e", 0.1678, 0.5435, 0.3292], ["N", "4e", 0.3441, 0.1249, 0.761], ["N", "4e", 0.3439, 0.2016, 0.4168], ["H", "4e", 0.0948, 0.6733, 0.3353], ["H", "4e", 0.4002, 0.1027, 0.7176], ["H", "4e", 0.3951, 0.0831, 0.4882]], "relaxed_in": "r²SCAN+rVV10", "starting_structure": "a calculated one from the Materials Cloud three-dimensional crystals database, as copied in the data set Massive Atomic Diversity"}, "values": {"gap_slope_with_pressure_meV_per_GPa": -14.5, "gap_slope_with_log_volume_eV": 0.27, "least_direct_gap_slope_with_log_volume_eV": -0.02, "hydrostatic_bulk_modulus_GPa": 18.9}, "ground_state": {"method": "r²SCAN+rVV10", "program": "dft", "energy_above_hull_meV_per_atom": 66, "band_gap_eV": 5.44, "magnetic_order": "none"}, "notes_on_the_results": {"notes": ["With 2% less and more volume (steps of 0.02 in ln V), and the shape and atoms relaxed, the pressure changes by +0.39 and −0.36 GPa, which is a bulk modulus of 18.9 GPa. Each 1% of volume changes a by 0.46%, b by 0.40% and c by 0.01%, and the angles too.", "The r²SCAN+rVV10 gap changes by −7 meV when squeezed and by +4 meV when stretched, so dE/d ln V is 0.27 eV and dE/dP is −14.5 meV per GPa.", "The least direct gap changes by 0 meV when squeezed and by −1 meV when stretched, so its dE/d ln V is −0.02 eV and its dE/dP is 1.2 meV per GPa.", "A slope of under 1 eV in the volume is within the method's error, so even its sign is unsure."]}, "run_times": {"this_property": ["r²SCAN+rVV10 relaxation in a fixed cell, 9 runs (54 atoms, 72 k-points): from 24 s (1 step) to 80 s (7 steps) on 16 vCPUs (AMD EPYC), summing to 7.5 min.", "r²SCAN+rVV10 single point with band energies, 3 runs (54 atoms, 18 k-points, bands at 36 k-points): 18 to 19 s each on 16 vCPUs (AMD EPYC), summing to 56 s.", "Together these used 2.3 vCPU-hours."]}}